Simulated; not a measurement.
{"formula": "CuGaO2", "space_group": "Pna2_1", "property": "surface energy and band edges", "of": {"face": "(0 1 0)", "termination": "O, with CuGa at 0.22 Å beneath it as cut"}, "method": {"name": "r²SCAN on a slab, with HSE06 for the band edges that are marked so", "program": "dft", "known_error": "In our tests on ten faces, ionisation energies were on average 0.4 eV off in HSE06 and 0.8 in r²SCAN, and up to 1.1 and 1.7 too low (MgO), and seven faces' affinities 0.3 and 0.4 eV off on average, and up to 0.9 and 1.2; the surface energy is untested."}, "notes": ["The band edges are the crystal's own, and leave out the face's states in the gap.", "The cut breaks 6.9 Cu–O (1.96 Å) and 6.9 Ga–O (1.86 Å) bonds per nm², for the two new faces together.", "The slab is bare and stoichiometric. A learned potential (PET-OMat) chose its cut and starting positions, from which r²SCAN relaxed it, with its middle held. A reconstruction may have been missed.", "The remaining notes are on the crystal's structure and ground state.", "r²SCAN binds monovalent Cu in oxides too weakly against divalent Cu and the metal, by about 0.1 eV for each Cu atom in our test against measurement. So it makes Cu₂O unstable against CuO and Cu, though the real one is stable.", "r²SCAN puts Cu's and Ag's filled d levels too high, so such a compound's gap is typically 0.8 to 1.5 eV too narrow, and can close."], "caution": "Some of these results are doubtful; see the notes after them.", "structure": {"cell": {"a": 5.5, "b": 6.618, "c": 5.236}, "sites": [["Cu", "4a", 0.0133, 0.1201, 0], ["Ga", "4a", 0.0799, 0.6229, -0.0384], ["O", "4a", 0.0584, 0.6032, 0.6083], ["O", "4a", 0.1001, 0.1548, 0.5669]], "relaxed_in": "r²SCAN", "starting_structure": "a calculated one from the Materials Project", "slab": {"atoms": 48, "thickness_A": 19.9, "surface_cell": {"a": 5.24, "b": 5.5, "gamma": 90.0}}}, "values": {"surface_energy_J_per_m2": 1.27, "ionisation_energy_eV": 5.68, "electron_affinity_eV": 5.13, "ionisation_energy_hse06_eV": 6.69, "electron_affinity_hse06_eV": 5.14, "gap_at_face_eV": 0.19, "filled_surface_states_above_valence_top_eV": 0.36, "tensile_surface_stress_averaged_over_directions_N_per_m": -2.2, "outer_atoms_move_out_from_slab_middle_A": {"O": 0.16}}, "ground_state": {"method": "r²SCAN", "program": "dft", "energy_above_hull_meV_per_atom": 174, "magnetic_order": "none"}, "notes_on_the_results": {"notes": ["Relaxing forms new Cu–O bonds of 1.88 Å in place of severed ones.", "It moves Cu atoms by up to 1.1 Å, so the values are of a face that has rearranged, and may no longer end as it was cut.", "The remaining notes are on the crystal's structure and ground state.", "The crystal lies 174 meV per atom above another structure of this formula, one from the Materials Project in space group R-3m."]}, "run_times": {"this_property": ["The learned potential PET-OMat, first guess at the structure, which DFT may not use (16 atoms): 15 s on 4 vCPUs (AMD EPYC).", "The learned potential PET-OMat, screening and relaxations of candidate slabs, 3 runs (at most 128 atoms): from 99 s (1 face) to 9.3 min (13 faces) on 16 vCPUs (Intel Xeon), summing to 14 min.", "r²SCAN relaxation in a fixed cell, 7 runs (cell with vacuum): from 47 s (32 atoms, 20 k-points, 8 steps) to 3.5 min (80 atoms, 35 k-points, 6 steps) on 16 vCPUs, summing to 10 min.", "r²SCAN single point, 10 runs: from 22 s (48 atoms, 12 k-points, cell with vacuum) to 5.0 min (80 atoms, 70 k-points, cell with vacuum) on 16 vCPUs (AMD EPYC), summing to 16 min.", "r²SCAN single point, 5 runs: from 34 s (16 atoms, 210 k-points) to 56 s (32 atoms, 12 k-points, cell with vacuum) on 4 vCPUs (AMD EPYC), summing to 3.9 min.", "r²SCAN single point with band energies, 3 runs (cell with vacuum): from 67 s (48 atoms, 30 k-points, bands at 29 k-points) to 4.7 min (80 atoms, 70 k-points, bands at 22 k-points) on 16 vCPUs (AMD EPYC), summing to 7.6 min.", "r²SCAN single point with band energies, 2 runs (16 atoms, bands at 1 k-point): 19 s (72 k-points) and 23 s (108 k-points) on 4 vCPUs (AMD EPYC).", "HSE06 single point (16 atoms, 72 k-points): 37 s on 16 vCPUs (AMD EPYC).", "HSE06 single point, 3 runs (12 k-points, cell with vacuum): from 6.5 min (32 atoms) to 30 min (48 atoms) on 16 vCPUs (AMD EPYC), summing to 45 min.", "Together these used 25 vCPU-hours.", "These runs were for 3 cuts of its faces together."]}}